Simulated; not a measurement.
{"formula": "CsSb(AsO4)2", "space_group": "P-3", "property": "Mössbauer parameters", "of": {"nucleus": "121Sb"}, "method": {"name": "r²SCAN", "program": "dft", "known_error": "In our tests its isomer shifts missed 16 measured ones by 0.5 mm/s on average, and its quadrupole couplings missed 83 measured ones of various elements, three of them Sb's, by 10% in the median."}, "notes": ["The parameters are for atoms at rest. Velocities are for the γ ray of 37.13 keV. The coupling is eQVzz, for the ground level's tabulated quadrupole moment Q of −543 mb (Stone, IAEA, INDC(NDS)-0833, 2021).", "The isomer shift is against InSb, from the density at the nucleus by a straight line that is fitted to the measured shifts of 16 sites. In our tests that line put InSb itself at +0.47 mm/s, and not at zero. How well it ranks similar crystals hasn't been tested.", "Spin–orbit coupling is left out, which can move the gradients at and beside Sb. In our tests it moved some heavy elements' by next to nothing, and Bi's in Bi₂Se₃ by over half.", "The remaining notes are on the crystal's structure and ground state.", "The gap in r²SCAN is typically 20 to 30% too narrow, by our tests."], "structure": {"cell": {"a": 4.992, "c": 9.472}, "sites": [["Cs", "1a", 0, 0, 0], ["Sb", "1b", 0, 0, 0.5], ["As", "2d", "1/3", "2/3", 0.3108], ["O", "2d", "1/3", "2/3", 0.139], ["O", "6g", 0.0304, 0.3322, 0.3766]], "relaxed_in": "r²SCAN", "starting_structure": "a calculated one, made by putting other elements into a structure from the Materials Project or the Crystallography Open Database and relaxing it with the learned potential PET-OMat"}, "values": {"sites": {"Sb": {"isomer_shift_mm_per_s": 8.79, "quadrupole_coupling_mm_per_s": 0.41, "Vzz_1e21_V_per_m2": -0.93, "asymmetry": 0, "Vzz_axis": "along c"}}}, "ground_state": {"method": "r²SCAN", "program": "dft", "energy_above_hull_meV_per_atom": 0, "magnetic_order": "none"}, "notes_on_the_results": {"notes": ["By Löwdin's projections, Sb's valence shell holds 0.95 s and 1.69 p electrons, of which the p orbital along the axis of Vzz holds 0.57 electrons, and the two across it 0.56 each on average. These counts move charge from anions to cations, so they compare only between sites with like neighbours, and to about 0.03 electron. In our tests an imbalance of under 0.2 electron followed the gradient poorly. In a few test crystals an s electron was worth about −19 mm/s of shift, and a p electron +1."]}, "run_times": {"this_property": ["r²SCAN single point with electric field gradients (12 atoms, 243 k-points): 25 s on 4 vCPUs (Intel Xeon).", "r²SCAN single point (12 atoms, 243 k-points): 30 s on 4 vCPUs (Intel Xeon).", "Together these used 3.7 vCPU-minutes."]}}